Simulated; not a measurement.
{"formula": "YPdZn", "space_group": "P-62m", "property": "electron–phonon coupling and superconductivity", "method": {"name": "Harmonic phonons and their coupling to the electrons by linear response in r²SCAN, without spin–orbit coupling, and then the isotropic Eliashberg equations, with an assumed μ* of 0.13, the conventional value (arXiv:cond-mat/9604124), which we take at the phonons' root mean square energy", "program": "dft", "known_error": "In our tests on 39 superconductors it gave 0.3 to 5.5 times the measured transition temperature, and typically 1.3 times, on 20 its λ was typically 1.5 times the value inferred from experiment, and a few metals that hardly superconduct, or don't, got transitions of up to 12 K."}, "notes": ["The mesh of phonons stands for a supercell 11 Å wide. The electrons' smearing of 0.4 eV, with which the phonons were calculated, can hide a weak charge-density wave. For the sums over the Fermi surface, the phonons and their coupling were interpolated onto a much denser mesh.", "Spin fluctuations are left out, and if they are strong here they would lower the transition, or remove it.", "Our own script gets the gap at 0 K, which is Δ and not 2Δ, from the isotropic transition by Mitrović's fit, the coherence length from that gap, and the penetration depth from λ and the plasma energy, as means over directions for a crystal without defects.", "The remaining notes are on the crystal's structure and ground state.", "A real form can lie above another if it is made at high pressure or temperature. DFT can also misrank two forms, as r²SCAN puts rutile above anatase, and hcp Co above bcc."], "caution": "Some of these results are doubtful; see the notes after them.", "values": {"electron_phonon_coupling_lambda": 0.68, "lambda_by_the_element_that_moves": {"Y": 0.2, "Pd": 0.26, "Zn": 0.21}, "three_lowest_branches_share_of_lambda_percent": 28, "most_strongly_coupled_share_of_the_zone_that_gives_half_of_lambda_percent": 41, "superconducting_temperature_K": 2.6, "superconducting_temperature_at_other_mu_star_K": {"0.10": 3.6, "0.16": 1.8}, "superconducting_temperature_anisotropic_K": 2.8, "superconducting_temperature_by_mcmillans_formula_K": 2.9, "superconducting_temperature_by_allen_and_dynes_formula_K": 3.0, "superconducting_gap_meV": 0.41, "gap_spread_percent": 28, "london_penetration_depth_nm": 67, "coherence_length_nm": 120, "sommerfeld_coefficient_with_phonon_enhancement_mJ_per_K2_per_mol_of_formula_units": 8.9, "states_of_both_spins_at_fermi_level_per_eV_per_atom": 0.75, "plasma_energy_eV": 3.8, "root_mean_square_fermi_speed_1e6_m_per_s": 0.38, "coupling_weighted_logarithmic_mean_phonon_energy_meV": 10, "coupling_weighted_root_mean_square_phonon_energy_meV": 13, "lambda_times_mean_square_phonon_energy_meV2": 110, "phonon_energy_below_which_half_of_lambda_lies_meV": 12, "highest_phonon_energy_meV": 22}, "structure": {"cell": {"a": 7.256, "c": 3.849}, "sites": [["Y", "3f", 0.4056, 0, 0], ["Pd", "1a", 0, 0, 0], ["Pd", "2d", "1/3", "2/3", 0.5], ["Zn", "3g", 0.7509, 0, 0.5]], "relaxed_in": "r²SCAN", "starting_structure": "a calculated one from the Materials Project"}, "ground_state": {"method": "r²SCAN", "program": "dft", "energy_above_hull_meV_per_atom": 13, "magnetic_order": "none"}, "notes_on_the_results": {"notes": ["The anisotropic transition temperature is from equations that let the gap vary over the Fermi surface, and follow the density of states away from the Fermi level. At a quarter of that temperature, the middle 90% of the states at the Fermi level have gaps of 0.36 to 0.48 meV, a spread of 28% of their mean.", "With an eighth of the points on the mesh for the Fermi surface, λ comes out within 1%, and the transition within 0.1 K. The full mesh's density of states is within 3% of the converged one. The phonons' own mesh wasn't refined. At q = (0, 0, 0.5) and q = (0.5, 0, 0.5) in the reciprocal axes of the cell that is given, where a distortion would double the primitive cell, the phonons are merely interpolated, so an instability there could be missed.", "The remaining notes are on the crystal's structure and ground state.", "The crystal lies 13 meV per atom above another structure of this formula, one from the Materials Project in space group Pnma."]}, "run_times": {"this_property": ["r²SCAN single point, 2 runs (9 atoms): 10 s (96 k-points) and 22 s (637 k-points) on 4 vCPUs (AMD EPYC).", "r²SCAN relaxation (9 atoms, 250 k-points, 4 steps): 22 s on 4 vCPUs (AMD EPYC).", "r²SCAN DFPT electron–phonon coupling with its ground state, Boltzmann resistivity and Eliashberg equations (9 atoms, 324 k-points, 12-point q-mesh, 6,144-point fine k- and q-mesh): 10 min on 60 vCPUs (Intel Xeon).", "Together these used 10 vCPU-hours."]}}